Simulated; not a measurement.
{"formula": "VGaAl2", "space_group": "I4/mmm", "property": "phonon-limited electrical resistivity", "method": {"name": "Harmonic phonons and their coupling to the electrons by linear response in r²SCAN, without spin–orbit coupling, and then the Boltzmann equation, whose result our own script scales to the converged plasma energy", "program": "dft", "known_error": "In our tests it gave 0.35 to 1.6 times the measured resistivities of 37 compounds, and typically 0.85 times."}, "notes": ["Ga and Al are ordered here on sites with like surroundings, over which a real sample may mix them at random. The resistivity is the ordered model's. Scattering by disorder is left out, and can far outweigh the phonons', so the disordered alloy's may be many times higher.", "The mesh of phonons stands for a supercell 13 Å wide. The electrons' smearing of 0.4 eV, with which the phonons were calculated, can hide a weak charge-density wave. For the sums over the Fermi surface, the phonons and their coupling were interpolated onto a much denser mesh.", "The resistivity that is given without an axis is the inverse of the conductivity's mean over directions, the mean free path is a mean too, and the plasma energy a root mean square.", "In our tests on 20 superconductors, λ in r²SCAN was typically 1.5 times the value inferred from experiment."], "caution": "Some of these results are doubtful; see the notes after them.", "values": {"resistivity_300K_microohm_cm": 20, "resistivity_by_axis_300K_microohm_cm": {"a": 17, "c": 28}, "resistivity_rise_300K_percent_per_K": 0.42, "resistivity_77K_microohm_cm": 1.4, "resistivity_of_8nm_wire_along_best_of_three_axes_300K_microohm_cm": 90, "current_weighted_mean_free_path_300K_nm": 48, "drude_lifetime_300K_fs": 100, "electronic_thermal_conductivity_by_wiedemann_franz_300K_W_per_m_K": 38, "plasma_energy_eV": 1.6, "plasma_energy_by_axis_eV": {"a": 1.7, "c": 1.2}, "root_mean_square_fermi_speed_1e6_m_per_s": 0.35, "states_of_both_spins_at_fermi_level_per_eV_per_atom": 0.11, "electron_phonon_coupling_lambda": 0.04, "transport_electron_phonon_coupling": 0.04, "phonon_energy_below_which_half_of_the_transport_coupling_lies_meV": 34, "phonon_energy_below_which_half_of_the_resistivity_at_77K_lies_meV": 24}, "structure": {"cell": {"a": 3.726, "c": 8.302}, "sites": [["V", "2a", 0, 0, 0], ["Ga", "2b", 0, 0, 0.5], ["Al", "4d", 0, 0.5, 0.25]], "relaxed_in": "r²SCAN", "starting_structure": "a calculated one from the Alexandria database"}, "ground_state": {"method": "r²SCAN", "program": "dft", "energy_above_hull_meV_per_atom": 2, "magnetic_order": "none"}, "notes_on_the_results": {"notes": ["The ground state is a semimetal, whose bands overlap by under 0.5 eV, so the values depend strongly on where the functional puts the bands' edges. Two such crystals that we compared with measurements got only about a third of their measured resistivities.", "The density of states is averaged over much less than 0.1 eV, and a mean over that range differs from it.", "In μΩ cm, the resistivity is 1207 times the transport coupling, λ_tr, over the square of the plasma energy in eV, times 0.87 for how fully 300 K excites the phonons, and times 1.05 for the rest: the current favours the states that scatter least, and the bands change within kT of the Fermi level. The rise with temperature and the value at 77 K are by Ziman's formula, which at 77 K lay 10 to 80% above the full Boltzmann equation in our tests.", "The wire is a square one along a, the best of three directions at right angles, whose walls scatter every electron diffusely. Wires in other directions may differ: in our two tests on cubic metals, they gave up to 7% more in NiAl, and about twice as much in ReO₃.", "The mean free path isn't scaled to the converged plasma energy, and its convergence with the mesh for the Fermi surface wasn't checked. With an eighth of the points on the mesh for the Fermi surface, the resistivity comes out 3% higher, and changes by up to 3% along single directions, and the wire's differs by 1%. The density of states on the mesh for the Fermi surface is 6% below the converged one, so λ is probably about as much too low. The figure that is given for the states at the Fermi level is the converged one, and not the mesh's. The phonons' own mesh wasn't refined. At q = (0.5, 0, 0.5) in the reciprocal axes of the cell that is given, where a distortion would double the primitive cell, the phonons are merely interpolated, so an instability there could be missed."]}, "run_times": {"this_property": ["r²SCAN single point (4 atoms, 147 k-points): 4 s on 4 vCPUs (Intel Xeon).", "r²SCAN relaxation (4 atoms, 600 k-points, 3 steps): 6 s on 4 vCPUs (Intel Xeon).", "r²SCAN relaxation (4 atoms, 3,888 k-points, 3 steps): 11 s on 16 vCPUs (Intel Xeon).", "r²SCAN DFPT electron–phonon coupling with its ground state, Boltzmann resistivity and Eliashberg equations (4 atoms, 864 k-points, 32-point q-mesh, 16,384-point fine k- and q-mesh): 44 min on 16 vCPUs (Intel Xeon).", "Together these used 12 vCPU-hours."]}}